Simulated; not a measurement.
{"formula": "Ba2Cu2ThSe5", "space_group": "C2/m", "property": "relaxed structure and formation energy", "method": {"name": "r²SCAN+rVV10", "program": "our DFT code", "known_error": "On compounds with a large volume per atom in our tests, it missed measured formation enthalpies by 0.06 eV per atom and volumes by 1.7% on average. Its competing phases and elements may have used any of our builds. Put on one zero, their energies agreed within 0.13 meV per atom in nine of ten, but about one magnetic run in fifty ended in another state."}, "notes": ["A learned potential took the relaxation's first steps, and DFT finished it. No distortion of lower symmetry was looked for, except any that an order of spins or orbitals brings, so the crystal may be unstable against one.", "The values with spin–orbit coupling rest on a further run, with no atom moved. All the others leave it out. In our tests on ThN and ThTe, the coupling raised the formation energy by 0.01 eV per atom in our DFT code, but by 0.06 and 0.03 in VASP.", "The hull is built from a list of measured and predicted phases of these elements, in the same method. Most of those were relaxed by a learned potential and then loosely by DFT, which in a few left the potential's cell as it was.", "In our tests the cohesive energies of 22 transition metals missed by 0.4 eV per atom on average, and a compound carries its elements' errors in proportion.", "In our tests the cohesive energies of Th to Cm missed by up to 1 eV per atom.", "A label such as Se1 counts that element's sites, in the structure's order.", "The formation energy is relative to bcc Ba, fcc Cu, fcc Th and trigonal Se.", "Our list of phases has no other structure of this formula, so none was compared.", "The relaxed crystal is itself among the listed phases, one from the Materials Project.", "Thorium has no stable isotope, so this crystal is radioactive.", "r²SCAN+rVV10 puts Cu's and Ag's filled d levels too high, so such a compound's gap is typically 0.6 to 1.1 eV too narrow, and can close."], "structure": {"cell": {"a": 14.08, "b": 4.255, "c": 9.734, "beta": 115.63}, "sites": [["Ba", "4i", 0.1753, 0, 0.6928], ["Cu", "4i", 0.4482, 0, 0.7084], ["Th", "2a", 0, 0, 0], ["Se", "2d", 0, 0.5, 0.5], ["Se", "4i", 0.149, 0, 0.3165], ["Se", "4i", 0.3807, 0, 0.0652]], "relaxed_in": "r²SCAN+rVV10", "before_relaxation": {"source": "a calculated one from the Open Quantum Materials Database", "space_group": "C2/m", "cell": {"a": 14.236, "b": 4.293, "c": 9.836, "beta": 115.9}, "sites": [["Ba", "4i", 0.1745, 0, 0.694], ["Cu", "4i", 0.4466, 0, 0.7084], ["Th", "2a", 0, 0, 0], ["Se", "2d", 0, 0.5, 0.5], ["Se", "4i", 0.1498, 0, 0.3151], ["Se", "4i", 0.3821, 0, 0.064]]}}, "values": {"formation_energy_eV_per_atom": -1.682, "energy_above_hull_meV_per_atom": 0, "cohesive_energy_eV_per_atom": 4.94, "band_gap_eV": 0.85, "gap_is_direct": false, "least_direct_gap_eV": 0.99, "density_g_per_cm3": 6.5, "volume_Å3_per_atom": 26.29, "magnetic_order": "none", "formation_energy_with_spin_orbit_eV_per_atom": -1.68, "band_gap_with_spin_orbit_eV": 0.82, "least_direct_gap_with_spin_orbit_eV": 0.99, "dimensions_of_bonding": 3, "is_polar": false, "nearest_neighbours_Å": {"Cu–Se": 2.43, "Th–Se": 2.88, "Ba–Se": 3.18}, "neighbours": {"Ba": "8 Se at 3.18 to 3.53 Å", "Cu": "4 Se (1 at 2.43, 1 at 2.46 and 2 at 2.48 Å) and 2 Th at 3.37 Å [CuSe₄ tetrahedron, angles 102 to 118°]", "Th": "6 Se (2 at 2.88 and 4 at 2.94 Å) and 4 Cu at 3.37 Å [ThSe₆ octahedron]", "Se1": "2 Cu at 2.43 Å (180° apart) and 4 Ba at 3.18 Å", "Se2": "2 Cu at 2.48 Å (118° apart), 1 Th at 2.88 Å and 3 Ba (2 at 3.29 and 1 at 3.52 Å)", "Se3": "1 Cu at 2.46 Å, 2 Th at 2.94 Å and 3 Ba (2 at 3.51 and 1 at 3.53 Å)"}, "shortest_distances_of_other_pairs_Å": {"Ba–Cu": 3.78}, "lowest_mixture_of_other_formulas": [{"formula": "Ba2Cu4ThSe6", "space_group": "P2_1/c", "share_of_atoms": 0.65, "formation_energy_eV_per_atom": -1.333, "structure_is_by_analogy": true}, {"formula": "BaTh2Se5", "space_group": "P2_1/c", "share_of_atoms": 0.2, "formation_energy_eV_per_atom": -2.195, "structure_is_by_analogy": true}, {"formula": "BaSe", "space_group": "Fm-3m", "share_of_atoms": 0.15, "formation_energy_eV_per_atom": -2.395, "structure_is_from": "the Materials Project"}], "energy_above_that_mixture_meV_per_atom": -17}, "notes_on_the_results": {"notes": ["Through its 8 Se, Ba shares faces with 2 Ba, edges with 5 Ba, 5 Cu and 3 Th, and corners with 2 Ba, 3 Cu and 3 Th. Through its 4 Se, Cu shares edges with 5 Ba and 2 Th, and corners with 3 Ba and 3 Cu (Cu–Se–Cu 118 to 180°). Through its 6 Se, Th shares edges with 6 Ba, 4 Cu and 2 Th, and corners with 6 Ba.", "No moments survive from a start with parallel spins.", "The band gap is indirect, from Γ to the zone-boundary point k = (1, 0, 0). The least direct gap lies at the zone-boundary point k = (1, 0, 0). Here k is in the reciprocal axes of the conventional cell."]}, "run_times": {"relaxation_and_ground_state": ["Our DFT code, r²SCAN+rVV10 single point, 3 runs (10 atoms): from 11 s (54 k-points) to 21 s (144 k-points) on 4 vCPUs (AMD EPYC), summing to 50 s.", "Our DFT code, r²SCAN+rVV10 single point (10 atoms, 192 k-points): 11 s on 16 vCPUs (AMD EPYC).", "Our DFT code, r²SCAN+rVV10 relaxation (10 atoms, 81 k-points, 5 steps): 11 s on 16 vCPUs (AMD EPYC).", "Our DFT code, r²SCAN+rVV10 single point with band energies (10 atoms, 108 k-points, bands at 125 k-points): 13 s on 16 vCPUs (AMD EPYC).", "Our DFT code, r²SCAN+rVV10 single point with band energies (10 atoms, 108 k-points, bands at 10 k-points): 18 s on 4 vCPUs (AMD EPYC).", "Our DFT code, r²SCAN+rVV10+SOC single point with band energies (10 atoms, 54 k-points, bands at 10 k-points): 15 s on 16 vCPUs (AMD EPYC).", "Together these used 18 vCPU-minutes."]}}